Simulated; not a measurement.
{"formula": "MnVP2O7", "space_group": "C2", "property": "electric field gradients and quadrupole couplings", "method": {"name": "r²SCAN+U (U = 1.7 eV on Mn and 1 eV on V)", "program": "dft", "known_error": "In our tests on 74 crystals, none a known magnet or with a U, 83 quadrupole couplings lay typically 10% from the measured ones, but small ones can be far off, and in four salts with nearly degenerate d orbitals Fe's Mössbauer splittings were mostly 1.6 to 3 times too large."}, "notes": ["The gradients are for atoms at rest. Vzz is the tensor's principal value of largest size. A coupling is the size of eQVzz/h, for the isotope's tabulated quadrupole moment Q (Stone, IAEA, INDC(NDS)-0833, 2021). A site's number counts its element's sites in the structure's order.", "The gradients are those of the magnetic state, whose order, uneven filling of the orbitals or slight distortion can give a site a gradient or an asymmetry that the structure's symmetry forbids. Where it makes a site's atoms differ, the largest is given. An NQR line leaves out the hyperfine field of that order, which would split it.", "The remaining notes are on the crystal's structure and ground state.", "In our tests on oxides, the gap in r²SCAN with a U missed measured ones by 0.5 eV on average, and was about as often too wide as too narrow.", "r²SCAN+U can choose the wrong magnetic order, or give one to a crystal that really has none."], "caution": "The crystal's structure or ground state is in some doubt; see the notes after the results.", "values": {"sites": {"Mn": {"Vzz_1e21_V_per_m2": 5.75, "asymmetry": 0.29, "isotope": "55Mn", "quadrupole_coupling_size_MHz": 45.9, "highest_NQR_line_MHz": 13.5}, "V": {"Vzz_1e21_V_per_m2": 1.29, "asymmetry": 0.45, "Vzz_axis": "at 77° to its shortest bond (to O)", "isotope": "51V", "quadrupole_coupling_size_MHz": 1.62, "highest_NQR_line_MHz": 0.34}, "P": {"Vzz_1e21_V_per_m2": 6.43, "asymmetry": 0.09}, "O1": {"Vzz_1e21_V_per_m2": 15.0, "asymmetry": 0.14, "isotope": "17O", "quadrupole_coupling_size_MHz": 9.31, "highest_NQR_line_MHz": 2.78}, "O2": {"Vzz_1e21_V_per_m2": 9.65, "asymmetry": 0.44, "isotope": "17O", "quadrupole_coupling_size_MHz": 5.97, "highest_NQR_line_MHz": 1.73}, "O3": {"Vzz_1e21_V_per_m2": 9.06, "asymmetry": 0.59, "isotope": "17O", "quadrupole_coupling_size_MHz": 5.61, "highest_NQR_line_MHz": 1.59}, "O4": {"Vzz_1e21_V_per_m2": 9.38, "asymmetry": 0.55, "isotope": "17O", "quadrupole_coupling_size_MHz": 5.81, "highest_NQR_line_MHz": 1.66}}}, "structure": {"cell": {"a": 6.604, "b": 8.52, "c": 4.541, "beta": 102.13}, "sites": [["Mn", "2a", 0, 0, 0], ["V", "2a", 0, 0.6241, 0], ["P", "4c", 0.2158, 0.3021, 0.4094], ["O", "2b", 0, 0.2725, 0.5], ["O", "4c", 0.1293, 0.8094, 0.2908], ["O", "4c", 0.2122, 0.4533, 0.2332], ["O", "4c", 0.2392, 0.1567, 0.2213]], "relaxed_in": "r²SCAN+U (U = 1.7 eV on Mn and 1 eV on V)", "starting_structure": "a calculated one from the Open Quantum Materials Database"}, "ground_state": {"method": "r²SCAN+U", "program": "dft", "energy_above_hull_meV_per_atom": 8, "magnetic_order": "ferrimagnetic", "kind_of_order_is_decided_in_this_method": false}, "notes_on_the_results": {"notes": ["By Löwdin's projections, V's d orbitals hold 3.51 electrons, and dxy + dx²−y² − (dxz + dyz)/2 − dz² is −0.01, with z along the axis of Vzz. These counts move charge from anions to cations, so they compare only between sites with like neighbours, and to about 0.03 electron. A positive imbalance makes Vzz more positive, but uneven p orbitals, which aren't counted, often outweigh it.", "The remaining notes are on the crystal's structure and ground state.", "The magnetic order is undecided, since the lowest states are too close to rank with confidence.", "The gap depends on the order: in r²SCAN+U and on the same k-points, another state, with opposed spins and no net moment, has a gap that is 0.16 eV wider."]}, "run_times": {"this_property": ["r²SCAN+U single point with electric field gradients (11 atoms, 360 k-points, spin-polarised): 45 s on 16 vCPUs (AMD EPYC).", "r²SCAN+U single point (11 atoms, 360 k-points, spin-polarised): 36 s on 16 vCPUs (AMD EPYC).", "Together these used 22 vCPU-minutes."]}}